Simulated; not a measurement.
{"formula": "CuScSe2", "space_group": "Pnma", "property": "spin–orbit splittings at the band edges", "method": {"name": "r²SCAN with spin–orbit coupling", "program": "dft", "known_error": "In our tests on 11 semiconductors with no atom heavier than tellurium, r²SCAN's split-off energies were typically 5% under the measured ones (in Carrier and Wei, arXiv:cond-mat/0403409), while its gaps are usually too narrow, and its spin splittings have had only one test against measurement (Sakano et al., arXiv:1205.3005)."}, "notes": ["The bands, and so the gap, were made self-consistent with spin–orbit coupling, with no atom moved.", "The crystal has an inversion, which with time reversal keeps every level twofold, so no band's spins are split.", "Coordinates of k are in the reciprocal axes of the conventional cell.", "The remaining notes are on the crystal's structure and ground state.", "r²SCAN puts Cu's and Ag's filled d levels too high, so such a compound's gap is typically 0.6 to 1.1 eV too narrow, and can close."], "caution": "Some of these results are doubtful; see the notes after them.", "values": {"r²SCAN_gap_without_the_coupling_eV": 1.11, "r²SCAN_gap_with_the_coupling_eV": 1.04, "valence_top_at": "Γ", "conduction_bottom_at": "near k = (0, 0, 0.38)", "valence_spin_splitting_meV": 0, "valence_spin_splitting_coefficient_α_eV_Å": 0, "conduction_spin_splitting_meV": 0, "conduction_spin_splitting_coefficient_α_eV_Å": 0}, "structure": {"cell": {"a": 13.348, "b": 3.917, "c": 6.36}, "sites": [["Cu", "4c", 0.0486, 0.25, 0.1192], ["Sc", "4c", 0.369, 0.25, 0.9808], ["Se", "4c", 0.045, 0.25, 0.7357], ["Se", "4c", 0.2131, 0.25, 0.2639]], "relaxed_in": "r²SCAN", "starting_structure": "a calculated one from the Alexandria database"}, "ground_state": {"method": "r²SCAN", "program": "dft", "energy_above_hull_meV_per_atom": 10, "magnetic_order": "none"}, "notes_on_the_results": {"notes": ["Without the coupling, the valence edge at Γ has three levels within 105 meV. With it, the second pair of levels there lies 61 meV lower than the first, and the third 284 meV lower. The closest fit to one threefold level has a split-off energy of 242 meV. That doesn't count as a value, since without the coupling another level lies only 145 meV beyond them, and may be among those pairs.", "Without the coupling, the conduction edge isn't a threefold level that lies clear of the other bands, so it gets no split-off energy.", "The remaining notes are on the crystal's structure and ground state.", "The crystal lies 10 meV per atom above another structure of this formula, one from the Materials Project in space group C2/m."]}, "run_times": {"this_property": ["r²SCAN+SOC single point with band energies (16 atoms, 30 k-points, with a search for the band edges over many further k-points): 22 s on 16 vCPUs (AMD EPYC)."]}}